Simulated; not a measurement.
{"material": "amorphous Hf₆₀Si₄₀ oxynitride with 50% N", "nominal_atomic_percent": {"Hf": 23.08, "N": 30.77, "O": 30.77, "Si": 15.38}, "how_its_cells_were_made": "The learned potential PET-MAD-S 1.6 cooled 6 melts of about 104 atoms (starting temperature 3900 to 4400 K) at 86 to 96 K/ps, with its pressure corrected to DFT's, to 45% of their starting temperature, and then to 300 K in a few ps. VASP, in r²SCAN+rVV10 without spin, then relaxed each glass's atoms and volume at 0 K. Springs kept the hot anions from pairing. So fast a quench leaves more disorder than a real glass has, and the composition may really crystallise or unmix.", "cell": "Number 1 of 6. One cell's values scatter about the glass's.", "atoms_in_the_cell": {"Hf": 24, "N": 32, "O": 32, "Si": 16}, "structure": {"method": "A learned potential's quench, last relaxed in r²SCAN+rVV10 by our DFT code.", "cubic_cell_side_angstrom": 10.956, "positions_angstrom": {"Hf": [[6.37, 1.27, 2.56], [9.51, 0.41, 3.48], [2.49, 3.94, 5.71], [9.0, 3.85, 2.87], [3.91, 1.18, 4.97], [9.13, 6.68, 1.0], [9.72, 3.74, 5.91], [3.37, 8.67, 2.62], [2.72, 8.75, 6.59], [4.57, 5.25, 8.33], [1.28, 2.81, 8.43], [0.25, 10.09, 8.99], [3.31, 0.32, 7.97], [1.23, 5.7, 2.62], [6.0, 4.28, 5.35], [3.5, 8.62, 9.92], [8.83, 6.52, 4.39], [8.38, 9.37, 7.19], [8.4, 1.01, 9.81], [0.86, 0.95, 5.94], [0.48, 9.02, 1.32], [6.39, 9.36, 4.44], [6.94, 1.3, 6.28], [5.97, 6.67, 2.46]], "N": [[5.94, 2.13, 0.7], [5.23, 5.2, 1.0], [1.08, 3.63, 2.35], [7.12, 9.0, 8.77], [2.03, 9.37, 8.55], [2.34, 5.49, 4.35], [5.33, 5.84, 4.18], [0.3, 1.05, 2.3], [10.17, 8.24, 8.05], [6.7, 1.76, 8.82], [7.8, 10.68, 5.48], [0.66, 3.22, 6.58], [3.86, 5.51, 6.46], [10.69, 10.47, 4.95], [0.13, 7.03, 1.41], [1.03, 0.81, 8.07], [6.19, 4.14, 7.44], [0.14, 4.16, 9.63], [2.22, 4.98, 0.42], [2.62, 10.68, 5.96], [0.86, 8.06, 5.91], [8.05, 4.48, 4.67], [8.46, 2.6, 7.01], [7.61, 10.61, 0.09], [4.35, 9.09, 7.95], [3.4, 6.82, 2.04], [10.21, 2.47, 4.26], [3.74, 6.64, 9.98], [7.58, 8.18, 0.82], [2.01, 2.0, 4.49], [9.7, 9.86, 2.05], [9.25, 6.2, 9.95]], "O": [[1.58, 2.19, 0.07], [2.49, 4.56, 8.71], [4.75, 3.44, 9.94], [6.38, 2.14, 4.51], [7.41, 7.83, 3.81], [4.89, 0.1, 3.59], [5.8, 6.76, 8.13], [4.27, 3.19, 5.03], [1.45, 9.06, 3.3], [5.04, 0.69, 6.61], [3.68, 7.93, 4.87], [9.31, 4.46, 0.86], [6.45, 8.6, 6.32], [0.64, 10.73, 10.88], [3.07, 2.33, 7.37], [8.22, 1.96, 2.54], [3.65, 3.02, 1.5], [9.23, 10.84, 8.4], [5.25, 9.11, 10.74], [10.36, 8.64, 10.48], [7.92, 5.8, 2.45], [10.25, 7.83, 3.84], [8.34, 3.63, 9.51], [10.15, 5.78, 6.31], [9.93, 1.72, 10.84], [8.95, 7.84, 5.98], [2.57, 9.18, 0.83], [4.26, 0.78, 9.69], [7.35, 10.44, 2.78], [0.95, 6.73, 9.4], [5.34, 8.61, 2.78], [10.33, 5.26, 3.52]], "Si": [[5.83, 8.33, 7.83], [2.13, 3.39, 1.07], [6.83, 9.13, 10.46], [0.31, 8.9, 4.52], [1.46, 5.24, 9.81], [7.4, 3.26, 8.19], [5.42, 1.86, 9.96], [8.16, 9.68, 1.46], [0.33, 1.21, 0.62], [0.76, 2.31, 3.36], [10.37, 7.34, 9.46], [3.8, 6.24, 4.89], [9.56, 4.53, 10.17], [10.44, 7.37, 6.61], [4.98, 3.58, 0.67], [3.7, 5.98, 0.58]]}}, "density": {"method": "The volume that VASP's r²SCAN+rVV10 gave after the learned potential's quench.", "known_error": "It was 4% from the measured density (root mean square) in 45 oxide glasses and dense films.", "g_per_cm3": 7.19}, "thermal_conductivity": {"method": "Calculated by the harmonic theory of Allen and Feldman, in r²SCAN+rVV10 without spin, by our plane-wave PAW DFT code. That relaxed the cell's atoms again at its volume, to 0.003 eV/Å, and found its force constants by perturbation theory, at 500 eV and Γ. They were interpolated to 4×4×4 wavevectors, with the long-ranged forces of the Born charges. A mode's diffusivity sums its couplings to the others by the heat flux, and we gave that sum's delta function a Gaussian's standard deviation of 1.3 meV, which is four spacings of the lower half of the modes. The modes have Bose–Einstein statistics, and the structure is frozen at every temperature. Anharmonicity, the long free paths of sound waves, any electrons' heat and a film's interfaces are left out.", "known_error": "It usually reads low, and it failed its check on films. For about 55 bulk oxide glasses at room temperature, it gave a median 0.8 of the measured value, and 0.65 to 1.1 for eight in ten. About a quarter of those were measured as diffusivities, which we multiplied by our own heat capacities. For 19 oxide and nitride films the median was 0.8 too, but that range was 0.5 to 1.6, and it predicted the changes between one laboratory's films no better than assuming none. In–Zn and In–Ga–Zn oxides read 0.45 to 0.75, and no oxide of Hf or Zr could be checked. Other temperatures are nearly unchecked, and the cold values can be much lower still, as Si₃N₄'s was at 100 K.", "at_300_k_w_per_m_k": 0.691, "along_x_y_and_z_at_300_k_w_per_m_k": [0.672, 0.705, 0.697], "by_temperature_w_per_m_k": {"100 K": 0.345, "150 K": 0.467, "200 K": 0.562, "250 K": 0.635, "300 K": 0.691, "400 K": 0.768, "500 K": 0.815, "600 K": 0.845}}, "dielectric_response": {"method": "Perturbation theory in r²SCAN+rVV10 by our DFT code, on a shifted 2×2×2 mesh, with the ions' part from the harmonic modes at Γ. One soft mode can dominate that part in a cell.", "known_error": "These weren't themselves checked against measurements. In 356 oxide cells both constants were a median 2% above those of a method in VASP, whose static constant erred by about 25% against measured oxides. That one was 1.6 to 1.8 times too high for five of nine films with much La or Zr, and only 0.4 to 0.6 of the four highest measured constants, those of Nb₂O₅, SrTa₂O₆, LaLuO₃ and a bismuth borate.", "electronic_dielectric_constant": 4.71, "static_dielectric_constant": 15.7, "mean_born_charges_e": {"Hf": 4.63, "N": -2.81, "O": -2.38, "Si": 3.45}}, "run_times": ["r²SCAN+rVV10 relaxation, perturbation theory with a field and Allen–Feldman sums in our DFT code (104 atoms): 839 s on 16 vCPUs (AMD EPYC)."]}